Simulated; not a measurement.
{"formula": "Yb(HF)(BF4)2F", "space_group": "P2_1/m", "property": "relaxed structure and formation energy", "method": {"name": "r²SCAN", "program": "dft", "known_error": "On oxides and halides in our tests, it missed measured formation enthalpies by 0.07 eV per atom and volumes by 1% on average. Its competing phases and elements may have used any of our builds. Put on one zero, their energies agreed within 0.13 meV per atom in nine of ten, but about one magnetic run in fifty ended in another state."}, "notes": ["The values with spin–orbit coupling rest on a further run, with no atom moved and the spins started along c. All the others leave it out.", "The hull is built from a list of measured and predicted phases of these elements, in the same method. Most of those were relaxed by a learned potential and then loosely by DFT, which in a few left the potential's cell as it was.", "A label such as B1 counts that element's sites, in the structure's order.", "The formation energy is relative to fcc Yb, α-rhombohedral B, H₂ molecules and F₂ molecules.", "Our list of phases has no other structure of this formula, so none was compared.", "r²SCAN binds trivalent Yb too weakly, by about 0.6 eV for each Yb atom beyond its usual error, and divalent YbCl₂ by 0.4, in our tests against measurement. It also puts Yb's filled 4f levels too high, which narrows the gap of a compound of divalent Yb or closes it.", "Beside the open 4f shell of trivalent Ce, Eu or Yb, the gap in r²SCAN usually opens at the 4f levels, and was 4 to 8 times too narrow in our tests on five oxides.", "With spin–orbit coupling a gap in r²SCAN is usually too narrow, so it needn't be nearer the real one than the gap without.", "r²SCAN can choose the wrong magnetic order, or give one to a crystal that really has none."], "caution": "Some of these results are doubtful; see the notes after them.", "structure": {"cell": {"a": 6.902, "b": 5.579, "c": 8.572, "beta": 113.14}, "sites": [["Yb", "2e", 0.2263, 0.25, 0.1532], ["B", "2e", 0.4223, 0.25, 0.81], ["B", "2e", 0.742, 0.25, 0.5513], ["H", "2e", 0.9379, 0.25, 0.3493], ["F", "2a", 0, 0, 0], ["F", "2e", 0.2721, 0.25, 0.8829], ["F", "2e", 0.3331, 0.25, 0.6385], ["F", "2e", 0.5656, 0.25, 0.3993], ["F", "2e", 0.9238, 0.25, 0.5186], ["F", "2e", 0.9358, 0.25, 0.2364], ["F", "4f", 0.2579, 0.5461, 0.352], ["F", "4f", 0.4457, 0.5448, 0.1299]], "relaxed_in": "r²SCAN", "before_relaxation": {"source": "a guess, made by putting other elements into another crystal's structure, and relaxing or resizing it with learned potentials", "space_group": "P2_1/m", "cell": {"a": 6.92, "b": 5.649, "c": 8.609, "beta": 112.75}, "sites": [["Yb", "2e", 0.224, 0.25, 0.1538], ["B", "2e", 0.4256, 0.25, 0.8119], ["B", "2e", 0.7392, 0.25, 0.5509], ["H", "2e", 0.9348, 0.25, 0.3478], ["F", "2a", 0, 0, 0], ["F", "2e", 0.2802, 0.25, 0.8904], ["F", "2e", 0.3293, 0.25, 0.6409], ["F", "2e", 0.5585, 0.25, 0.4032], ["F", "2e", 0.9164, 0.25, 0.5101], ["F", "2e", 0.9394, 0.25, 0.2363], ["F", "4f", 0.2541, 0.5479, 0.351], ["F", "4f", 0.4431, 0.5463, 0.1324]]}}, "values": {"formation_energy_eV_per_atom": -3.163, "energy_above_hull_meV_per_atom": 0, "cohesive_energy_eV_per_atom": 4.99, "band_gap_eV": 1.07, "gap_is_direct": true, "least_direct_gap_eV": 1.07, "density_g_per_cm3": 4.22, "volume_Å3_per_atom": 10.84, "magnetic_order": "ferromagnetic", "kind_of_order_is_decided_in_this_method": false, "net_moment_μB_per_formula_unit": 1.0, "formation_energy_with_spin_orbit_eV_per_atom": -3.171, "band_gap_with_spin_orbit_eV": 0.75, "dimensions_of_bonding": 3, "is_polar": false, "nearest_neighbours_Å": {"H–F": 0.96, "B–F": 1.35, "Yb–F": 2.12}, "neighbours": {"Yb": "9 F at 2.12 to 2.46 Å", "B1 and B2": "4 F at 1.35 to 1.43 Å", "H": "1 F at 0.96 Å, facing 1 F at 1.49 Å (F–H···F 176°)", "F1": "2 Yb at 2.12 Å (180° apart)", "F2, F4, F7 and F8": "1 B at 1.39 to 1.43 Å and 1 Yb at 2.30 to 2.46 Å", "F3 and F5": "1 B at 1.35 to 1.39 Å", "F6": "1 H at 0.96 Å and 1 Yb at 2.38 Å"}, "lowest_mixture_of_other_formulas": [{"formula": "BF3", "space_group": "P2_1/c", "share_of_atoms": 0.571, "formation_energy_eV_per_atom": -2.998, "structure_is_from": "the Materials Project"}, {"formula": "YbF3", "space_group": "Pnma", "share_of_atoms": 0.286, "formation_energy_eV_per_atom": -4.123, "structure_is_from": "the Materials Project"}, {"formula": "HF", "space_group": "Cmc2_1", "share_of_atoms": 0.143, "formation_energy_eV_per_atom": -1.647, "structure_is_from": "our own calculations"}], "energy_above_that_mixture_meV_per_atom": -37}, "notes_on_the_results": {"notes": ["DFT reaches this structure both by itself and after a learned potential has taken the relaxation's first steps. No distortion of lower symmetry was looked for, except any that an order of spins or orbitals brings, so the crystal may be unstable against one.", "The lowest orders that were compared lie within 1 meV per magnetic atom of each other, so in this method the crystal would order only below about 10 K, if at all, unless other pairs of spins couple more strongly.", "Through its 9 F, Yb shares corners with 2 Yb and 6 B. Through its 4 F, each B shares corners with 3 Yb.", "The relaxed crystal is itself among the listed phases, one built by analogy with a form of NdB₂HF₁₀.", "The magnetic order is undecided, since the lowest states are too close to rank with confidence.", "The gap depends on the order: in r²SCAN and on the same k-points, another state, with opposed spins and no net moment, has a gap that is 0.12 eV wider.", "The band gap is direct, at Γ. Both edges of the gap belong to the minority spin. The conduction bands are as low at the zone-boundary point k = (0.5, 0, −0.5), to within 0.01 eV. Here k is in the reciprocal axes of the conventional cell."]}, "run_times": {"relaxation_and_ground_state": ["The learned potential PET-MAD, first guess at the structure, which DFT may not use (28 atoms): 26 s on 4 vCPUs (AMD EPYC).", "r²SCAN single point, 12 runs (spin-polarised): from 12 s (56 atoms, 12 k-points, light settings) to 54 s (28 atoms, 144 k-points) on 16 vCPUs (Intel Xeon), summing to 5.2 min.", "r²SCAN single point, 5 runs (28 atoms, 24 k-points, light settings): from 13 s to 37 s (spin-polarised) on 4 vCPUs (Intel Xeon), summing to 2.3 min.", "r²SCAN relaxation, 2 runs (28 atoms, spin-polarised): 24 s (24 k-points, 6 steps) and 39 s (64 k-points, 8 steps) on 16 vCPUs (Intel Xeon).", "r²SCAN single point with band energies, 3 runs (28 atoms, spin-polarised): from 19 s (24 k-points, bands at 16 k-points) to 49 s (144 k-points, bands at 100 k-points) on 16 vCPUs (Intel Xeon), summing to 1.7 min.", "r²SCAN+SOC single point with band energies, 2 runs (28 atoms, 24 k-points): 51 s (bands at 16 k-points) and 60 s (with a search for the band edges over many further k-points) on 16 vCPUs (Intel Xeon).", "Together these used 2.8 vCPU-hours."]}}